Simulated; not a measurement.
{"material": "Pm-3m NdZn(100) on P6₃/mmc RhTe(10-10)", "family": "joints between two conductors", "design": {"substrate": "RhTe", "film": "NdZn", "fit": 1}, "method": "One abrupt interface between two stoichiometric slabs in vacuum, at 0 K, with the film strained to the substrate. Indices are on the axes of each space group's standard setting. Each crystal was relaxed beforehand in r²SCAN+rVV10 in VASP. The learned potential PET-MAD ranked its faces and endings, and with D3 chose the arrangement, and but for magnetic metals and some other magnets set the film's thinning and inner displacements and each slab's far face, which DFT holds as they are. r²SCAN+rVV10 in our DFT code (PAW, 480 eV, dipole correction) relaxed up to 6 Å on each side of the interface, and the same atoms of each slab alone, for up to three pairs of endings. The values are those of the pair with the highest work of separation less the cost of its two cuts, which is the potential's less what the bare slabs gain in DFT.", "check_against_measurements": {"summary": "The works were compared with published values for 30 pairs. The 6 pairs of solid elements, whose values rest on estimated surface energies, were 0.27 J/m² off (root mean square), but the 24 of a metal on a carbide, nitride or boride, mostly measured as liquid drops and then raised by 28% (the median by which the solid metals' calculated surface energies exceed their liquids' measured surface tensions), were 1.3 J/m² too high on average, and their differences hardly beat predicting none (1.15 against 1.26 J/m²). The work functions of 41 faces, nearly all of elements, were 0.31 eV off, and 0.11 eV too low on average. Works between other compounds, and the distance, are unchecked. About a fifth of the library was added after this comparison: most of its magnets, ordered alloys and semimetals, every crystal of over 24 atoms, and those with Pr, Nd or a noble gas.", "properties": {"work of separation": {"bar": "missed, with an error in a change of 1.18 J/m², against a bar of 0.45 and 1.44 for predicting no change", "least_change_taken_as_resolved": "1.45 J/m²"}, "contact potential": {"bar": "missed, with an error in a change of 0.41 eV, against a bar of 0.30 and 0.82 for predicting no change", "least_change_taken_as_resolved": "0.45 eV"}}}, "warnings": ["The 4f electrons of Nd are held in the core, as for a trivalent atom, by pslibrary's PAW files with an added f projector that was set by agreement with VASP.", "Nothing tests how far the two crystals would react in time, or whether this interface could be grown. Other faces, endings or oxygen contents can give very different values."], "caution": "Some of these results are doubtful; see the notes after them.", "substrate": {"formula": "RhTe", "space_group": "P6_3/mmc", "lattice_lengths_A": [4.006, 4.006, 5.693], "face": "(10-10)", "cells_in_the_ending": 1, "outer_planes_before_relaxing": "Te, Rh₂ at 1.2 Å, Te at 2.3 Å", "on_the_relaxed_bare_face": "each element's outermost atom lies at a depth of 0.0 Å for Te and 1.2 Å for Rh", "bare_work_function_eV": 4.79}, "film": {"formula": "NdZn", "space_group": "Pm-3m", "lattice_lengths_A": [3.652, 3.652, 3.652], "face": "(100)", "cells_in_the_ending": 1, "outer_planes_before_relaxing": "Nd, Zn at 1.8 Å", "on_the_relaxed_bare_face": "each element's outermost atom lies at a depth of 0.0 Å for Nd and 1.6 Å for Zn", "note": "The lattice lengths are the unstrained crystal's, and the bare levels the strained film's.", "bare_work_function_eV": 2.98}, "fit": "10 cells of NdZn(100) on 6 of RhTe(10-10), with [03-1] along [0001], in 136.8 Å² and 176 atoms; the film is strained by +4.1% and −1.4% in the plane and −2.1% along its normal", "values": {"work_of_separation_J_per_m2": 2.39, "shortest_distance_across_A": 2.65, "contact_potential_eV": -1.82}, "standard_errors": {}, "definitions": {"work_of_separation_J_per_m2": "The energy to part the interface into two relaxed slabs, with the film still strained.", "shortest_distance_across_A": "The shortest distance between an atom of the substrate and one of the film.", "contact_potential_eV": "The film's work function less the substrate's, on the bare faces that join."}, "search": ["the learned potential PET-MAD, with D3's dispersion, relaxed 32 placings of 2 pairs of endings, and has a work of separation of 2.54 J/m² for this one", "RhTe ends, before relaxing and in one cell of its face, in Te, Rh₂ at 1.2 Å, Te at 2.3 Å", "NdZn ends, before relaxing and in one cell of its face, in Nd, Zn at 1.8 Å", "the potential has no spin, and was given La in place of Nd"], "other_endings": ["in the same DFT with NdZn ending in Zn, Nd at 1.8 Å, which ranks 0.30 J/m² behind: contact potential −0.63 eV and work of separation 2.11 J/m², with a bare work function of 4.16 eV for NdZn and Zn–Rh nearest across (its joined cell's furthest atom, of Zn, moved 2.56 Å; less sure, for a rearranged joined cell and an unsettled relaxation)"], "bonding": "shortest distance across 2.65 Å (Nd–Rh, the film's atom first); contacts within 1.17 times their covalent radii and 0.7 Å of both atoms' shortest: Nd–Rh 16.1 per nm² at 2.65–3.66 Å, Nd–Te 16.1 per nm² at 2.99–3.60 Å, Zn–Te 0.7 per nm² at 3.00 Å", "structure": {"cell_A": [[0.0, 11.387, 0.0], [-12.017, 0.0, 0.0], [0.0, 0.0, 40.96]], "symbols": "Te Rh Rh Te Te Rh Rh Te Te Rh Rh Te Te Rh Rh Te Te Rh Rh Te Te Rh Rh Te Te Rh Rh Te Te Rh Rh Te Te Rh Rh Te Te Rh Rh Te Te Rh Rh Te Te Rh Rh Te Te Rh Rh Te Te Rh Rh Te Te Rh Rh Te Te Rh Rh Te Te Rh Rh Te Te Rh Rh Te Te Rh Rh Te Te Rh Rh Te Te Rh Rh Te Te Rh Rh Te Te Rh Rh Te Te Rh Rh Te Zn Nd Zn Nd Zn Nd Zn Nd Zn Nd Zn Nd Zn Nd Zn Nd Zn Nd Zn Nd Zn Nd Zn Nd Zn Nd Zn Nd Zn Nd Zn Nd Zn Nd Zn Nd Zn Nd Zn Nd Zn Nd Zn Nd Zn Nd Zn Nd Zn Nd Zn Nd Zn Nd Zn Nd Zn Nd Zn Nd Zn Nd Zn Nd Zn Nd Zn Nd Zn Nd Zn Nd Zn Nd Zn Nd Zn Nd Zn Nd", "substrate_atoms": 96, "positions_from_the_learned_potential_A": [[-8.01, 1.42, 6.72], [-6.01, 0.05, 7.96], [-6.01, 2.79, 7.96], [-4.01, 4.27, 8.92], [-6.01, 1.42, 10.18], [-4.01, 11.38, 11.27], [-4.01, 2.85, 11.27], [-6.01, 4.27, 12.45], [-8.01, 1.42, 13.6], [-6.04, 11.38, 14.76], [-5.96, 2.85, 14.76], [-3.99, 4.26, 15.89], [-5.93, 1.45, 17.07], [-7.85, 0.19, 19.75], [-7.95, 2.64, 18.39], [-5.98, 4.27, 19.42], [-8.01, 7.11, 6.72], [-6.01, 5.74, 7.96], [-6.01, 8.49, 7.96], [-4.01, 9.96, 8.92], [-6.01, 7.12, 10.18], [-4.01, 5.69, 11.27], [-4.01, 8.54, 11.27], [-6.01, 9.96, 12.45], [-8.01, 7.12, 13.6], [-6.01, 5.68, 14.76], [-6.04, 8.53, 14.7], [-4.03, 10.0, 15.84], [-6.05, 7.12, 17.03], [-7.94, 5.65, 18.16], [-8.1, 8.48, 18.15], [-6.25, 9.27, 19.91], [-4.01, 1.42, 6.72], [-2.01, 0.05, 7.96], [-2.0, 2.79, 7.96], [-0.0, 4.27, 8.92], [-2.0, 1.42, 10.18], [-0.0, 11.38, 11.27], [-12.02, 2.85, 11.27], [-2.0, 4.27, 12.45], [-4.01, 1.42, 13.6], [-1.99, 0.02, 14.81], [-1.98, 2.88, 14.73], [-12.0, 4.33, 15.91], [-1.88, 1.56, 17.07], [-3.84, 0.14, 18.11], [-3.88, 2.93, 18.33], [-1.95, 4.52, 19.33], [-4.01, 7.11, 6.72], [-2.01, 5.74, 7.96], [-2.0, 8.49, 7.96], [-0.0, 9.96, 8.92], [-2.0, 7.12, 10.18], [-0.0, 5.69, 11.27], [-12.02, 8.54, 11.27], [-2.0, 9.96, 12.45], [-4.01, 7.12, 13.6], [-2.0, 5.72, 14.79], [-2.02, 8.56, 14.74], [-0.02, 9.94, 15.94], [-2.08, 7.18, 17.09], [-4.06, 5.87, 18.42], [-4.22, 8.68, 18.15], [-2.21, 9.93, 19.38], [-0.0, 1.42, 6.72], [-10.02, 0.05, 7.96], [-10.01, 2.79, 7.96], [-8.01, 4.27, 8.92], [-10.01, 1.42, 10.18], [-8.01, 11.38, 11.27], [-8.01, 2.85, 11.27], [-10.01, 4.27, 12.45], [-12.02, 1.42, 13.6], [-10.0, 11.38, 14.82], [-10.04, 2.84, 14.79], [-8.0, 4.16, 15.91], [-10.01, 1.42, 17.11], [-12.0, 0.07, 18.53], [-11.94, 2.87, 18.35], [-9.87, 4.33, 19.36], [-0.0, 7.11, 6.72], [-10.02, 5.74, 7.96], [-10.01, 8.49, 7.96], [-8.01, 9.96, 8.92], [-10.01, 7.12, 10.18], [-8.01, 5.69, 11.27], [-8.01, 8.54, 11.27], [-10.01, 9.96, 12.45], [-12.02, 7.12, 13.6], [-9.98, 5.68, 14.76], [-10.03, 8.54, 14.73], [-8.02, 9.95, 15.9], [-10.03, 7.1, 17.04], [-11.93, 5.77, 18.26], [-0.19, 8.55, 18.29], [-10.05, 9.66, 19.44], [-0.85, 3.42, 34.24], [-3.26, 4.56, 32.54], [-0.85, 3.42, 30.66], [-3.26, 4.57, 28.77], [-0.86, 3.43, 26.98], [-2.96, 4.42, 24.94], [-0.78, 2.89, 23.06], [-3.84, 4.12, 21.77], [-9.26, 4.56, 34.24], [-11.67, 5.7, 32.54], [-9.26, 4.56, 30.66], [-11.67, 5.7, 28.77], [-9.27, 4.57, 26.98], [-11.72, 5.78, 25.23], [-9.29, 4.98, 23.49], [-11.88, 5.26, 21.52], [-5.65, 5.7, 34.24], [-8.06, 6.84, 32.54], [-5.66, 5.7, 30.66], [-8.07, 6.84, 28.77], [-5.66, 5.7, 26.98], [-7.93, 7.17, 24.97], [-6.0, 5.88, 22.98], [-8.23, 6.89, 20.77], [-11.66, 0.01, 34.24], [-2.05, 1.14, 32.54], [-11.67, 0.01, 30.66], [-2.06, 1.15, 28.77], [-11.67, 0.01, 26.98], [-2.4, 1.02, 24.78], [-11.82, 0.34, 23.12], [-1.81, 1.5, 20.41], [-8.06, 1.14, 34.24], [-10.47, 2.28, 32.54], [-8.06, 1.15, 30.66], [-10.47, 2.29, 28.77], [-8.07, 1.15, 26.98], [-10.54, 2.37, 25.02], [-7.91, 1.23, 24.14], [-10.42, 1.38, 20.4], [-4.45, 2.28, 34.24], [-6.86, 3.42, 32.54], [-4.46, 2.29, 30.66], [-6.87, 3.43, 28.77], [-4.46, 2.29, 26.98], [-6.68, 3.68, 25.18], [-5.13, 1.94, 23.25], [-7.81, 3.06, 21.7], [-10.46, 7.98, 34.24], [-0.85, 9.11, 32.54], [-10.46, 7.98, 30.66], [-0.86, 9.12, 28.77], [-10.47, 7.98, 26.98], [-0.97, 9.22, 25.11], [-10.33, 7.55, 23.19], [-0.21, 9.14, 21.58], [-6.86, 9.12, 34.24], [-9.26, 10.25, 32.54], [-6.86, 9.12, 30.66], [-9.27, 10.26, 28.77], [-6.87, 9.12, 26.98], [-9.61, 10.15, 25.07], [-5.99, 8.63, 22.73], [-8.45, 10.54, 22.13], [-3.25, 10.25, 34.24], [-5.66, 0.01, 32.54], [-3.25, 10.26, 30.66], [-5.66, 0.01, 28.77], [-3.26, 10.26, 26.98], [-5.61, 10.98, 25.03], [-3.36, 9.85, 22.97], [-5.32, 0.9, 20.28], [-2.05, 6.84, 34.24], [-4.46, 7.98, 32.54], [-2.05, 6.84, 30.66], [-4.46, 7.98, 28.77], [-2.06, 6.84, 26.98], [-4.29, 7.65, 24.97], [-1.88, 6.92, 23.14], [-3.73, 7.36, 20.66]], "relaxed_positions_A": [[-8.01, 1.42, 6.72], [-6.01, 0.05, 7.96], [-6.01, 2.79, 7.96], [-4.01, 4.27, 8.92], [-6.01, 1.42, 10.18], [-4.01, 11.38, 11.27], [-4.01, 2.85, 11.27], [-6.01, 4.27, 12.45], [-8.01, 1.42, 13.6], [-6.03, 11.4, 14.78], [-5.96, 2.83, 14.74], [-4.0, 4.25, 15.91], [-5.94, 1.36, 17.24], [-7.45, 0.45, 19.6], [-7.97, 2.74, 18.29], [-5.98, 4.34, 19.36], [-8.01, 7.11, 6.72], [-6.01, 5.74, 7.96], [-6.01, 8.49, 7.96], [-4.01, 9.96, 8.92], [-6.01, 7.12, 10.18], [-4.01, 5.69, 11.27], [-4.01, 8.54, 11.27], [-6.01, 9.96, 12.45], [-8.01, 7.12, 13.6], [-6.01, 5.67, 14.74], [-6.06, 8.54, 14.71], [-4.03, 9.99, 15.82], [-6.06, 7.11, 17.02], [-7.99, 5.68, 18.06], [-8.09, 8.45, 18.14], [-6.26, 9.31, 19.85], [-4.01, 1.42, 6.72], [-2.01, 0.05, 7.96], [-2.0, 2.79, 7.96], [-0.0, 4.27, 8.92], [-2.0, 1.42, 10.18], [-0.0, 11.38, 11.27], [-12.02, 2.85, 11.27], [-2.0, 4.27, 12.45], [-4.01, 1.42, 13.6], [-1.99, 0.01, 14.78], [-1.98, 2.86, 14.72], [-12.0, 4.32, 15.86], [-1.87, 1.55, 17.05], [-3.73, 0.08, 18.02], [-3.87, 2.83, 18.36], [-1.95, 4.48, 19.25], [-4.01, 7.11, 6.72], [-2.01, 5.74, 7.96], [-2.0, 8.49, 7.96], [-0.0, 9.96, 8.92], [-2.0, 7.12, 10.18], [-0.0, 5.69, 11.27], [-12.02, 8.54, 11.27], [-2.0, 9.96, 12.45], [-4.01, 7.12, 13.6], [-2.01, 5.71, 14.77], [-2.03, 8.56, 14.74], [-0.01, 9.95, 15.93], [-2.07, 7.18, 17.1], [-4.03, 5.85, 18.33], [-4.22, 8.62, 18.06], [-2.22, 9.88, 19.4], [-0.0, 1.42, 6.72], [-10.02, 0.05, 7.96], [-10.01, 2.79, 7.96], [-8.01, 4.27, 8.92], [-10.01, 1.42, 10.18], [-8.01, 11.38, 11.27], [-8.01, 2.85, 11.27], [-10.01, 4.27, 12.45], [-12.02, 1.42, 13.6], [-10.0, 11.38, 14.78], [-10.05, 2.84, 14.73], [-7.99, 4.14, 15.88], [-9.99, 1.46, 17.06], [-11.98, 0.05, 18.31], [-11.92, 2.87, 18.27], [-9.84, 4.36, 19.44], [-0.0, 7.11, 6.72], [-10.02, 5.74, 7.96], [-10.01, 8.49, 7.96], [-8.01, 9.96, 8.92], [-10.01, 7.12, 10.18], [-8.01, 5.69, 11.27], [-8.01, 8.54, 11.27], [-10.01, 9.96, 12.45], [-12.02, 7.12, 13.6], [-9.97, 5.68, 14.75], [-10.01, 8.54, 14.75], [-8.01, 9.98, 15.92], [-10.04, 7.12, 17.04], [-11.98, 5.74, 18.13], [-0.17, 8.52, 18.3], [-10.06, 9.72, 19.35], [-0.82, 3.41, 33.93], [-3.22, 4.55, 32.23], [-0.82, 3.42, 30.35], [-3.23, 4.56, 28.46], [-0.83, 3.42, 26.67], [-3.09, 4.56, 24.89], [-0.73, 3.15, 23.02], [-3.79, 4.18, 21.59], [-9.23, 4.55, 33.93], [-11.64, 5.69, 32.23], [-9.23, 4.56, 30.35], [-11.64, 5.7, 28.46], [-9.24, 4.56, 26.67], [-11.67, 5.72, 24.95], [-9.34, 4.87, 23.2], [-11.94, 5.53, 21.32], [-5.62, 5.69, 33.93], [-8.03, 6.83, 32.23], [-5.63, 5.69, 30.35], [-8.04, 6.84, 28.46], [-5.63, 5.7, 26.67], [-7.95, 6.93, 24.89], [-5.77, 5.97, 22.99], [-8.1, 6.84, 20.84], [-11.63, -0.0, 33.93], [-2.02, 1.14, 32.23], [-11.63, 0.0, 30.35], [-2.03, 1.14, 28.46], [-11.64, 0.0, 26.67], [-2.2, 1.09, 24.65], [-11.73, 0.35, 22.99], [-1.67, 1.5, 20.37], [-8.03, 1.14, 33.93], [-10.43, 2.28, 32.23], [-8.03, 1.14, 30.35], [-10.44, 2.28, 28.46], [-8.04, 1.14, 26.67], [-10.45, 2.37, 24.81], [-7.94, 1.17, 23.9], [-10.33, 1.37, 20.32], [-4.42, 2.28, 33.93], [-6.83, 3.41, 32.23], [-4.42, 2.28, 30.35], [-6.83, 3.42, 28.46], [-4.43, 2.28, 26.67], [-6.73, 3.64, 24.92], [-4.82, 2.08, 23.26], [-7.56, 2.93, 21.57], [-10.43, 7.97, 33.93], [-0.82, 9.11, 32.23], [-10.43, 7.97, 30.35], [-0.83, 9.11, 28.46], [-10.44, 7.97, 26.67], [-0.91, 9.14, 24.92], [-10.26, 7.61, 23.07], [-0.17, 9.22, 21.5], [-6.82, 9.11, 33.93], [-9.23, 10.25, 32.23], [-6.83, 9.11, 30.35], [-9.24, 10.25, 28.46], [-6.83, 9.11, 26.67], [-9.46, 10.15, 24.93], [-6.23, 8.62, 22.76], [-8.47, 10.48, 21.91], [-3.22, 10.25, 33.93], [-5.63, -0.0, 32.23], [-3.22, 10.25, 30.35], [-5.63, 0.0, 28.46], [-3.23, 10.25, 26.67], [-5.59, 11.13, 24.85], [-3.26, 10.08, 22.91], [-4.99, 0.68, 20.55], [-2.02, 6.83, 33.93], [-4.43, 7.97, 32.23], [-2.02, 6.83, 30.35], [-4.43, 7.97, 28.46], [-2.03, 6.84, 26.67], [-4.32, 7.89, 24.9], [-1.96, 6.9, 23.13], [-3.84, 7.52, 20.8]], "largest_force_eV_per_A": 0.023}, "notes_on_the_results": {"warnings": ["The joined cell has rearranged, moving an atom of Rh in RhTe by 1.5 Å and an atom of Nd in NdZn by 1.3 Å, and another search could end elsewhere."]}, "run_times": ["structure search with the learned potential PET-MAD and D3 (176 atoms): 305 s on 16 vCPUs (AMD EPYC).", "r²SCAN+rVV10 relaxation of a slab in our DFT code, 3 runs (96 to 176 atoms): 124 to 3,633 s each on 16 vCPUs (Intel Xeon).", "r²SCAN+rVV10 single point of a slab in our DFT code (176 atoms): 840 s on 60 vCPUs (Intel Xeon).", "r²SCAN+rVV10 single point of a slab in our DFT code (96 atoms): 307 s on 16 vCPUs (Intel Xeon).", "r²SCAN+rVV10 relaxation of a slab in our DFT code, 5 runs (80 to 176 atoms): 713 to 5,915 s each on 16 vCPUs (Intel Xeon).", "r²SCAN+rVV10 single point of a slab in our DFT code, 2 runs (80 atoms): 689 to 865 s each on 16 vCPUs (Intel Xeon).", "r²SCAN+rVV10 single point of a slab in our DFT code (176 atoms): 2,758 s on 60 vCPUs (AMD EPYC)."]}